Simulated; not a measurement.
{"formula": "RbCeSe2", "space_group": "P6_3/mmc", "property": "refractive index and optical absorption", "method": {"name": "r²SCAN+rVV10 by independent particles, moved to HSE06's gap, without excitons, local fields, phonons or spin–orbit coupling", "program": "dft", "known_error": "We have no test on magnets, and in our tests on 54 other crystals with direct gaps over 1.2 eV, it missed the refractive index measured below the gap by 3% on average."}, "notes": ["Spin–orbit coupling, which is left out, splits a partly filled f shell, and may change the gap and this spectrum markedly.", "The onsets share the error of HSE06's gap. We have no test on such magnets, and in our tests on 44 magnetic insulators of 3d metals HSE06 missed the measured gap by 0.7 eV on average.", "The remaining notes are on the crystal's structure and ground state.", "r²SCAN leaves the 4f electron of trivalent Ce at the Fermi level, which can make an insulator a metal. A partly filled 4f shell has several states in r²SCAN, and a calculation can end in one that is up to 0.1 eV per atom above the lowest.", "r²SCAN+rVV10 can choose the wrong magnetic order, or give one to a crystal that really has none."], "caution": "Some of these results are doubtful; see the notes after them.", "structure": {"cell": {"a": 4.382, "c": 15.818}, "sites": [["Rb", "2c", "1/3", "2/3", 0.25], ["Ce", "2a", 0, 0, 0], ["Se", "4f", "1/3", "2/3", 0.6014]], "relaxed_in": "r²SCAN+rVV10", "starting_structure": "a calculated one from the Alexandria database"}, "values": {"refractive_index_at_long_wavelengths": 2.06, "electronic_permittivity": 4.26, "refractive_index_at_589_nm": 2.13, "refractive_index_at_589_nm_by_polarisation": {"across c": 2.16, "along c": 2.06}, "birefringence_at_long_wavelengths": 0.092, "birefringence_at_589_nm": 0.109, "abbe_number": 22, "onset_of_direct_absorption_at_1_per_μm_eV": 3.11, "onset_above_band_gap_eV": 0.03, "onset_of_direct_absorption_at_10_per_μm_eV": 5.0, "direct_absorption_at_589_nm_per_μm": 0, "efficiency_of_an_ideal_solar_cell_0.5_μm_thick_by_direct_absorption_percent": 2.6}, "ground_state": {"method": "r²SCAN+rVV10", "program": "dft", "energy_above_hull_meV_per_atom": 0, "magnetic_order": "antiferromagnetic", "kind_of_order_is_decided_in_this_method": false}, "notes_on_the_results": {"notes": ["Every transition is moved up by 2.09 eV, which makes the least direct gap 3.08 eV, as in HSE06. That is also its band gap.", "The transition across r²SCAN+rVV10's least direct gap is forbidden or nearly so: its Kane energy 2|p|²/m is under 0.01 eV. No transition at that point up to 3.0 eV higher has a mean Kane energy of 1 eV.", "Some polarisation reaches 1 per μm at 3.09 eV, and at 3.60 eV all of them do, a spread of 0.51 eV. By axis, it is first reached at 3.10 eV across c and 3.60 eV along c. In between, the strongest absorption falls back to 1.2 per μm, at 3.36 eV.", "Up to 10 eV, the mean ε₂, smoothed by 0.1 eV, has peaks of 0.21 at 3.7 eV, 6.6 at 5.7 eV and 8.5 at 8.5 eV.", "Sunlight (AM1.5G) offers 1.5 mA/cm² above the band gap of 3.08 eV, of which a film 500 nm thick on a mirror, with no reflection at its front, absorbs 1.0. With only the radiative loss of a perfect absorber with that gap, a film's efficiency would be 2.6%. That is as uncertain as the absorption near the edge.", "The shift exceeds the gap that it corrects, so the strength of the absorption near the edge is uncertain. Where that absorption is strong, the index is uncertain too, even at long wavelengths. In a magnet one shift for all transitions is crude, and those within an ion's own shell, which colour many such crystals, are missing. r²SCAN+rVV10 misplaces the f levels of Ce, so the transitions from or to them are unreliable.", "The order of its spins splits polarisations that the given structure makes alike, so the spread of the onsets is unsure, and the birefringence may owe something to that order.", "The remaining notes are on the crystal's structure and ground state.", "The magnetic order is undecided, since the lowest states are too close to rank with confidence.", "Beside the open 4f shell of trivalent Ce, the gap in r²SCAN+rVV10 usually opens at the 4f levels, and one of this size was typically a third of HSE06's in our tests."]}, "run_times": {"this_property": ["HSE06 single point with band energies (16 atoms, 18 k-points, bands at 9 k-points, spin-polarised): 16 min on 16 vCPUs (Intel Xeon).", "r²SCAN+rVV10 single point with independent-particle optics, 2 runs (16 atoms, 200 k-points, spin-polarised): 86 s (1 k-point for the optics, 75 empty bands) and 82 min (139 empty bands, k·p interpolation between the k-points) on 16 vCPUs (Intel Xeon).", "Together these used 27 vCPU-hours."]}}